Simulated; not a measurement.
{"formula": "Y3ZrN4", "space_group": "Cmmm", "property": "surface energy and work function", "of": {"face": "(0 1 0)", "terminations": ["YZrN2, with N at 2.31 Å beneath it as cut", "N, with 2 Y at 0.08 Å beneath it as cut"]}, "method": {"name": "r²SCAN on a slab", "program": "dft", "known_error": "In our r²SCAN tests, work functions were 0.2 eV too low on average and up to 0.7 (37 faces of 16 crystals), and five elements' mean surface energies within 21% of measurement; compounds' are untested."}, "notes": ["The surface stress is rough: in our test on one face of a metal, it went from 0.8 to 1.9 N/m with the mesh and the thickness.", "The cut breaks 17.3 Y–Y (3.39 Å), 17.3 Y–Zr (3.39 Å), 13.0 Y–N (2.40 to 2.48 Å) and 4.3 Zr–N (2.31 Å) bonds per nm², for the two new faces together.", "The slab's two sides differ, so its energy and stress are their means, and any pair of numbers is in the order of the terminations.", "The slab is bare and stoichiometric. A learned potential (PET-OMat) chose its cut and starting positions, from which r²SCAN relaxed it, with its middle held. A reconstruction may have been missed, and no other thickness was tried."], "values": {"mean_surface_energy_J_per_m2": 1.25, "work_function_eV": [1.97, 1.41], "mean_tensile_surface_stress_averaged_over_directions_N_per_m": 2.5, "outer_atoms_move_out_from_slab_middle_A": [{"N": -0.01, "Y": -0.01, "Zr": -0.16}, {"N": -0.15}]}, "structure": {"cell": {"a": 6.807, "b": 9.591, "c": 3.39}, "sites": [["Y", "2a", 0, 0, 0], ["Y", "4f", 0.25, 0.25, 0.5], ["Zr", "2b", 0.5, 0, 0], ["N", "4h", 0.2637, 0, 0.5], ["N", "4i", 0, 0.2587, 0]], "relaxed_in": "r²SCAN", "starting_structure": "a calculated one from the Alexandria database", "slab": {"atoms": 24, "thickness_A": 14.4, "surface_cell": {"a": 3.39, "b": 6.81, "gamma": 90.0}}}, "ground_state": {"method": "r²SCAN", "program": "dft", "energy_above_hull_meV_per_atom": 6, "magnetic_order": "none"}, "run_times": {"this_property": ["The learned potential PET-OMat, first guess at the structure, which DFT may not use (8 atoms): 11 s on 4 vCPUs (AMD EPYC).", "The learned potential PET-OMat, screening and relaxations of candidate slabs, 3 runs (at most 112 atoms): from 35 s (1 face) to 81 s (13 faces) on 16 vCPUs, summing to 2.7 min.", "r²SCAN relaxation in a fixed cell, 2 runs (cell with vacuum, 6 steps): 42 s (24 atoms, 66 k-points) and 73 s (48 atoms, 42 k-points) on 16 vCPUs (AMD EPYC).", "r²SCAN single point, 3 runs: from 27 s (24 atoms, 128 k-points, cell with vacuum) to 81 s (48 atoms, 80 k-points, cell with vacuum) on 16 vCPUs (AMD EPYC), summing to 2.3 min.", "r²SCAN single point, 2 runs (8 atoms): 3 s (1,728 k-points) and 3 s (1,792 k-points) on one H100 GPU.", "r²SCAN single point (40 atoms, 64 k-points, cell with vacuum): 19 s on 16 vCPUs (AMD EPYC).", "r²SCAN relaxation in a fixed cell (40 atoms, 36 k-points, cell with vacuum, 6 steps): 21 s on 16 vCPUs (AMD EPYC).", "Together these used 2.0 vCPU-hours and 6 s of an H100.", "These runs were for 3 cuts of its faces together."]}}